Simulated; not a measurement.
{"material": "P6/mmm TaB₂(0001) on P6₃/mmc Ru(0001)", "family": "joints between two conductors", "design": {"substrate": "Ru", "film": "TaB2", "fit": 1}, "method": "One abrupt interface between two stoichiometric slabs in vacuum, at 0 K, with the film strained to the substrate. Indices are on the axes of each space group's standard setting. Each crystal was relaxed beforehand in r²SCAN+rVV10 in VASP. The learned potential PET-MAD ranked its faces and endings, and with D3 chose the arrangement, and but for magnetic metals and some other magnets set the film's thinning and inner displacements and each slab's far face, which DFT holds as they are. r²SCAN+rVV10 in our DFT code (PAW, 480 eV, dipole correction) relaxed up to 6 Å on each side of the interface, and the same atoms of each slab alone, for up to three pairs of endings. The values are those of the pair with the highest work of separation less the cost of its two cuts, which is the potential's less what the bare slabs gain in DFT.", "check_against_measurements": {"summary": "The works were compared with published values for 30 pairs. The 6 pairs of solid elements, whose values rest on estimated surface energies, were 0.27 J/m² off (root mean square), but the 24 of a metal on a carbide, nitride or boride, mostly measured as liquid drops and then raised by 28% (the median by which the solid metals' calculated surface energies exceed their liquids' measured surface tensions), were 1.3 J/m² too high on average, and their differences hardly beat predicting none (1.15 against 1.26 J/m²). The work functions of 41 faces, nearly all of elements, were 0.31 eV off, and 0.11 eV too low on average. Works between other compounds, and the distance, are unchecked. About a fifth of the library was added after this comparison: most of its magnets, ordered alloys and semimetals, every crystal of over 24 atoms, and those with Pr, Nd or a noble gas.", "properties": {"work of separation": {"bar": "missed, with an error in a change of 1.18 J/m², against a bar of 0.45 and 1.44 for predicting no change", "least_change_taken_as_resolved": "1.45 J/m²"}, "contact potential": {"bar": "missed, with an error in a change of 0.41 eV, against a bar of 0.30 and 0.82 for predicting no change", "least_change_taken_as_resolved": "0.45 eV"}}}, "warnings": ["Nothing tests how far the two crystals would react in time, or whether this interface could be grown. Other faces, endings or oxygen contents can give very different values."], "substrate": {"formula": "Ru", "space_group": "P6_3/mmc", "lattice_lengths_A": [2.699, 2.699, 4.267], "face": "(0001)", "cells_in_the_ending": 1, "outer_planes_before_relaxing": "Ru, Ru at 2.1 Å", "bare_work_function_eV": 5.14}, "film": {"formula": "TaB2", "space_group": "P6/mmm", "lattice_lengths_A": [3.082, 3.082, 3.31], "face": "(0001)", "cells_in_the_ending": 1, "outer_planes_before_relaxing": "Ta, B₂ at 1.7 Å", "on_the_relaxed_bare_face": "each element's outermost atom lies at a depth of 0.0 Å for Ta and 1.5 Å for B", "note": "The lattice lengths are the unstrained crystal's, and the bare levels the strained film's.", "bare_work_function_eV": 4.91}, "fit": "3 cells of TaB₂(0001) on 4 of Ru(0001), with [01-10] along [11-20], in 25.2 Å² and 60 atoms; the film is strained by +1.1% and +1.1% in the plane and −0.6% along its normal", "values": {"work_of_separation_J_per_m2": 6.07, "shortest_distance_across_A": 2.51, "contact_potential_eV": -0.23}, "standard_errors": {}, "definitions": {"work_of_separation_J_per_m2": "The energy to part the interface into two relaxed slabs, with the film still strained.", "shortest_distance_across_A": "The shortest distance between an atom of the substrate and one of the film.", "contact_potential_eV": "The film's work function less the substrate's, on the bare faces that join."}, "search": ["the learned potential PET-MAD, with D3's dispersion, relaxed 32 placings of 2 pairs of endings, and has a work of separation of 6.09 J/m² for this one", "Ru ends, before relaxing and in one cell of its face, in Ru, Ru at 2.1 Å", "TaB₂ ends, before relaxing and in one cell of its face, in Ta, B₂ at 1.7 Å"], "other_endings": ["in the same DFT with TaB₂ ending in B₂, Ta at 1.7 Å, which ranks 1.44 J/m² behind: contact potential +1.16 eV and work of separation 4.59 J/m², with a bare work function of 6.30 eV for TaB₂ and B–Ru nearest across (its joined cell's furthest atom, of Ru, moved 0.49 Å)"], "bonding": "shortest distance across 2.51 Å (Ta–Ru, the film's atom first); contacts within 1.17 times their covalent radii and 0.7 Å of both atoms' shortest: Ta–Ru 35.7 per nm² at 2.51–3.21 Å", "structure": {"cell_A": [[5.398, 0.0, 0.0], [-2.699, 4.675, 0.0], [0.0, 0.0, 38.4]], "symbols": "Ru Ru Ru Ru Ru Ru Ru Ru Ru Ru Ru Ru Ru Ru Ru Ru Ru Ru Ru Ru Ru Ru Ru Ru B B Ta B B Ta B B Ta B B Ta B B Ta B B Ta B B Ta B B Ta B B Ta B B Ta B B Ta B B Ta", "substrate_atoms": 24, "positions_from_the_learned_potential_A": [[0.0, 1.56, 7.11], [1.35, 0.78, 9.16], [-0.0, 1.56, 11.31], [1.33, 0.78, 13.43], [-0.03, 1.62, 15.55], [1.19, 0.75, 17.67], [-1.35, 3.89, 7.11], [0.0, 3.12, 9.16], [-1.35, 3.89, 11.31], [0.01, 3.13, 13.43], [-1.35, 3.9, 15.56], [0.06, 3.26, 17.67], [2.7, 1.56, 7.11], [4.05, 0.78, 9.16], [2.7, 1.56, 11.31], [4.05, 0.78, 13.43], [2.66, 1.5, 15.55], [4.05, 0.78, 17.7], [1.35, 3.89, 7.11], [2.7, 3.12, 9.16], [1.35, 3.89, 11.31], [2.71, 3.1, 13.43], [1.41, 3.89, 15.55], [2.8, 2.99, 17.67], [-1.35, 3.89, 31.29], [0.45, 0.77, 31.29], [2.25, 0.77, 29.68], [-1.35, 3.89, 28.06], [0.45, 0.77, 28.06], [2.25, 0.77, 26.43], [-1.35, 3.89, 24.79], [0.45, 0.77, 24.79], [2.25, 0.77, 23.15], [-1.35, 3.89, 21.5], [0.46, 0.77, 21.52], [2.29, 0.78, 19.95], [4.05, 0.77, 31.29], [3.15, 2.33, 31.29], [-0.45, 2.32, 29.68], [4.05, 0.77, 28.06], [3.15, 2.33, 28.06], [-0.45, 2.33, 26.43], [4.05, 0.77, 24.79], [3.15, 2.33, 24.79], [-0.45, 2.33, 23.15], [4.05, 0.77, 21.54], [3.15, 2.33, 21.52], [-0.46, 2.29, 19.95], [1.35, 2.33, 31.29], [0.45, 3.88, 31.29], [2.25, 3.88, 29.68], [1.35, 2.33, 28.06], [0.45, 3.89, 28.06], [2.25, 3.89, 26.43], [1.35, 2.33, 24.79], [0.45, 3.89, 24.79], [2.25, 3.88, 23.15], [1.35, 2.33, 21.51], [0.45, 3.88, 21.52], [2.22, 3.92, 19.95]], "relaxed_positions_A": [[0.0, 1.56, 7.11], [1.35, 0.78, 9.16], [-0.0, 1.56, 11.31], [1.33, 0.79, 13.44], [-0.02, 1.59, 15.55], [1.22, 0.75, 17.68], [-1.35, 3.89, 7.11], [0.0, 3.12, 9.16], [-1.35, 3.89, 11.31], [-0.01, 3.12, 13.44], [-1.35, 3.9, 15.56], [0.02, 3.26, 17.68], [2.7, 1.56, 7.11], [4.05, 0.78, 9.16], [2.7, 1.56, 11.31], [4.04, 0.78, 13.45], [2.67, 1.53, 15.54], [4.04, 0.79, 17.69], [1.35, 3.89, 7.11], [2.7, 3.12, 9.16], [1.35, 3.89, 11.31], [2.69, 3.11, 13.43], [1.38, 3.89, 15.55], [2.78, 3.03, 17.67], [-1.35, 3.89, 31.31], [0.45, 0.77, 31.3], [2.25, 0.77, 29.69], [-1.35, 3.89, 28.07], [0.45, 0.78, 28.07], [2.25, 0.78, 26.45], [-1.35, 3.89, 24.8], [0.45, 0.78, 24.8], [2.25, 0.78, 23.18], [-1.35, 3.89, 21.49], [0.46, 0.77, 21.52], [2.3, 0.79, 19.94], [4.05, 0.77, 31.31], [3.15, 2.33, 31.3], [-0.45, 2.33, 29.69], [4.05, 0.78, 28.07], [3.15, 2.33, 28.07], [-0.45, 2.33, 26.45], [4.05, 0.78, 24.8], [3.15, 2.33, 24.8], [-0.44, 2.34, 23.18], [4.05, 0.78, 21.55], [3.15, 2.34, 21.52], [-0.46, 2.29, 19.94], [1.35, 2.33, 31.31], [0.45, 3.89, 31.3], [2.25, 3.89, 29.69], [1.35, 2.33, 28.07], [0.45, 3.89, 28.07], [2.25, 3.89, 26.45], [1.35, 2.33, 24.8], [0.45, 3.89, 24.8], [2.25, 3.89, 23.18], [1.35, 2.34, 21.5], [0.45, 3.89, 21.52], [2.22, 3.93, 19.94]], "largest_force_eV_per_A": 0.048}, "run_times": ["structure search with the learned potential PET-MAD and D3 (60 atoms): 195 s on 16 vCPUs (Intel Xeon).", "r²SCAN+rVV10 relaxation of a slab in our DFT code, 5 runs (24 to 60 atoms): 44 to 199 s each on 16 vCPUs (AMD EPYC, Intel Xeon).", "r²SCAN+rVV10 single point of a slab in our DFT code, 5 runs (24 to 60 atoms): 28 to 173 s each on 16 vCPUs (AMD EPYC, Intel Xeon)."]}